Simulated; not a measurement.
{"formula": "ZrS2", "space_group": "P6_3mc", "property": "refractive index and optical absorption", "method": {"name": "r²SCAN+rVV10 by independent particles, moved to HSE06's gap, without excitons, local fields, phonons or spin–orbit coupling", "program": "dft", "known_error": "In our tests on 54 crystals with direct gaps over 1.2 eV, it missed the refractive index measured below the gap by 3% on average, while Abbe numbers were about a quarter too high, and absorption near the edge was often only half the measured."}, "notes": ["Local fields would lower the index and the absorption most for light polarised perpendicular to its layers. In our tests on four layered semiconductors, that index less the one within the layers was 0.2 to 0.6 too high, so a large birefringence may be half the real one, and a small one many times too small or of the wrong sign.", "The onsets share the error of HSE06's gap. In our tests on 150 semiconductors to which it gave 1 to 4 eV, HSE06 missed the measured gap by 0.3 eV on average, and was up to about 1 eV too narrow in ionic ones.", "The remaining notes are on the crystal's structure and ground state.", "The gap in r²SCAN+rVV10 is typically 20 to 30% too narrow, by our tests."], "caution": "Some of these results are doubtful; see the notes after them.", "structure": {"cell": {"a": 3.677, "c": 11.852}, "sites": [["Zr", "2b", "1/3", "2/3", 0], ["S", "2a", 0, 0, 0.1216], ["S", "2b", "1/3", "2/3", 0.3785]], "relaxed_in": "r²SCAN+rVV10", "starting_structure": "a calculated one from the Open Quantum Materials Database"}, "values": {"refractive_index_at_long_wavelengths": 2.81, "electronic_permittivity": 7.89, "refractive_index_at_589_nm": 3.22, "refractive_index_at_589_nm_by_polarisation": {"across c": 3.42, "along c": 2.78}, "birefringence_at_long_wavelengths": 0.42, "birefringence_at_589_nm": 0.641, "abbe_number": null, "onset_of_direct_absorption_at_1_per_μm_eV": 2.54, "onset_above_band_gap_eV": 0.76, "onset_of_direct_absorption_at_10_per_μm_eV": 2.65, "direct_absorption_at_589_nm_per_μm": 0, "efficiency_of_an_ideal_solar_cell_0.5_μm_thick_by_direct_absorption_percent": 8.0}, "measured": ["Measured on ZrS2 (P-3m1): electronic permittivity 9.23 (in the basal plane, infrared reflectivity).", "Measured on ZrS2 (P-3m1): refractive index 1.74 (along c).", "Measured on ZrS2 (P-3m1): refractive index 3.14 (in the basal plane)."], "ground_state": {"method": "r²SCAN+rVV10", "program": "dft", "energy_above_hull_meV_per_atom": 0, "magnetic_order": "none"}, "notes_on_the_results": {"notes": ["Every transition is moved up by 0.59 eV, which makes the least direct gap 2.42 eV, as in HSE06. The band gap in HSE06 is 1.78 eV, and without phonons nothing is absorbed between the two.", "The transition across r²SCAN+rVV10's least direct gap, at Γ, is weak: its Kane energy 2|p|²/m is 0.21 eV, as a mean over polarisations (0.31 across c and 0.00 along c). That is summed over the 4 transitions within about 0.03 eV of the lowest. The first transition at that point whose mean Kane energy is 1 eV or more lies 0.15 eV higher.", "The polarisations' onsets lie close together: their spread, from where one reaches 1 per μm to where all do, is 0.01 eV.", "Up to 9 eV, the mean ε₂, smoothed, has peaks of 18 at 3.3 eV and 9.7 at 6.2 eV.", "The mean index rises by 0.7332 from 656 to 486 nm, for an Abbe number of 3.0, which doesn't count, since the crystal absorbs at or near those wavelengths.", "Sunlight (AM1.5G) offers 20.1 mA/cm² above the band gap of 1.78 eV, of which a film 500 nm thick on a mirror, with no reflection at its front, absorbs 6.0. With only the radiative loss of a perfect absorber with that gap, a film's efficiency would be 8.0%. That counts only direct absorption. With so indirect a gap a real film also absorbs with a phonon's help, as silicon does, and could be far more efficient."]}, "run_times": {"this_property": ["HSE06 single point with band energies (6 atoms, 192 k-points, bands at 1 k-point): 17 s on 16 vCPUs (AMD EPYC).", "r²SCAN+rVV10 single point with independent-particle optics, 2 runs (6 atoms, 192 k-points): 9 s (1 k-point for the optics, 21 empty bands) and 1.8 min (37 empty bands) on 4 vCPUs (AMD EPYC).", "Together these used 12 vCPU-minutes."]}}